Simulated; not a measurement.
{"material": "amorphous Ga₂₇Si₁₉Sb₈Te₄₆", "family": "selector and phase-change alloys", "design": {"base": "Te", "second": "Si", "second_percent": 19, "third": "Ga", "third_percent": 27, "fourth": "Sb", "fourth_percent": 8}, "nominal_atomic_percent": {"Ga": 27.0, "Sb": 8.0, "Si": 19.0, "Te": 46.0}, "method": "One cell of this glass, which learned potentials quenched from the melt and DFT then relaxed. One cell's values scatter about the glass's. The melts were cooled under a load, which was chosen to bring six trial glasses near their measured densities. So fast a quench leaves more disorder than a real glass has, and the composition may really crystallise or unmix. VASP then calculated the cells in r²SCAN+rVV10 at one k-point, without spin. A cell counts as relaxed if no force is over 0.15 eV/Å. A learned potential proposes how the ions follow a strain or a field, and directions in which it slides are pinned. That can leave one cell's modulus a fifth too high. The moduli are Voigt's averages, an upper bound. Neighbours are counted within 0.4 Å of the sum of their covalent radii but not across four-membered rings, and their means are over the atoms. The mean bond length averages each kind of bond's median. The formation energy is from the elements' crystals and molecules, whose runs had their own cutoff and k-meshes, with no correction. The electrons' responses are plain r²SCAN's. The spectrum is of independent electrons on a finer mesh, with the empty bands raised by HSE06's shift. Tauc's line is fitted where α is 100,000 to 400,000 per cm. The index is at 1550 nm, from that spectrum alone. The index leaves out the defects' absorption, below the Tauc gap or under 0.25 eV in r²SCAN. A nearly gapless cell's index can be a fifth from the others'.", "check_against_measurements": {"summary": "Against measurements on chalcogenide films and glasses, this method's mean error, and its root-mean-square error in a change, were: density 3% low and 4% (32 cases, and 1 with no value); Young's modulus 14% low and 20% (32 cases); index 7% high and 11% (18 cases); dielectric constant κ 4% high and 24% (8 cases, and 2 with no value); Tauc gap 22% low and 29% (27 cases). Over amorphous materials of all sorts, they were 1% high and 2% for 50 bond lengths, and 1% high and 13% for 53 coordination numbers. Between like materials the Tauc gap did no better than predicting no change. There were too few cases to judge dielectric constant κ. No formation energy or thermal conductivity was compared.", "properties": {"density": {"bar": "met", "least_change_taken_as_resolved": "10%"}, "Young's modulus": {"bar": "missed, with an error in a change of 20%, against a bar of 13% and 44% for predicting no change", "least_change_taken_as_resolved": "22%"}, "refractive index": {"bar": "missed, with an error in a change of 11%, against a bar of 3.5% and 22% for predicting no change", "least_change_taken_as_resolved": "13%"}, "mean bond length": {"bar": "missed, with an error in a change of 2.7% among films, against a bar of 2% and 22% for predicting no change", "least_change_taken_as_resolved": "4%"}, "mean coordination number": {"bar": "missed, with an error in a change of 13% (15% among films), against a bar of 10% and 69% for predicting no change", "least_change_taken_as_resolved": "17%"}}, "failed": {"Tauc gap, between like materials": "an error in a change of 29%, against a bar of 9% and 24% for predicting no change"}}, "atoms_in_the_cell": {"Ga": 28, "Sb": 8, "Si": 19, "Te": 47}, "density_g_per_cm3": 4.991, "youngs_modulus_gpa": 35.264, "mean_coordination": 3.275, "mean_bond_length_angstrom": 2.625, "formation_energy_ev_per_atom": -0.12, "bulk_modulus_gpa": 23.433, "shear_modulus_gpa": 14.115, "failures": [], "structure_from_the_learned_potential": {"cubic_cell_side_angstrom": 14.656, "positions_angstrom": {"Ga": [[2.774, 6.068, 5.163], [4.419, 11.304, 6.235], [4.241, 12.716, 10.693], [2.739, 1.239, 8.912], [14.608, 2.373, 12.59], [5.841, 2.081, 11.319], [11.25, 0.802, 3.755], [12.064, 0.831, 10.062], [13.776, 6.935, 0.245], [11.352, 3.621, 8.0], [1.877, 8.716, 12.733], [9.686, 9.42, 5.991], [4.508, 13.718, 3.317], [6.197, 8.723, 1.939], [11.39, 9.07, 0.297], [8.714, 2.165, 0.567], [5.941, 5.175, 13.296], [2.841, 8.95, 3.231], [10.764, 5.243, 2.03], [6.349, 13.844, 13.866], [2.916, 4.893, 10.733], [13.893, 0.774, 6.63], [10.562, 7.295, 8.726], [11.884, 4.211, 5.714], [3.388, 1.83, 5.529], [12.365, 7.854, 7.145], [1.912, 0.775, 1.303], [5.863, 10.002, 13.205]], "Sb": [[0.794, 11.342, 9.563], [8.792, 0.691, 4.742], [9.816, 9.385, 10.163], [12.461, 9.82, 11.783], [9.12, 12.935, 3.066], [6.449, 12.86, 1.639], [8.233, 8.692, 13.164], [6.968, 6.201, 11.091]], "Si": [[4.999, 8.17, 3.913], [9.885, 14.398, 6.918], [12.129, 13.698, 6.536], [12.114, 11.836, 7.922], [2.464, 13.418, 12.203], [2.575, 12.341, 2.913], [4.5, 6.785, 10.574], [2.945, 3.605, 8.666], [4.215, 8.494, 12.226], [7.907, 7.489, 0.816], [5.054, 4.307, 7.978], [6.58, 8.149, 7.498], [4.831, 6.724, 8.224], [10.048, 10.747, 7.973], [1.275, 10.286, 14.453], [5.843, 9.442, 5.667], [5.289, 10.649, 0.804], [2.986, 10.589, 1.416], [7.578, 5.17, 0.365]], "Te": [[6.969, 3.376, 2.046], [3.639, 10.858, 8.921], [9.907, 4.374, 14.278], [4.051, 3.341, 12.74], [1.819, 3.818, 6.333], [13.724, 2.394, 8.723], [7.008, 3.797, 9.607], [0.39, 12.285, 13.153], [11.872, 7.28, 13.019], [0.26, 8.747, 10.609], [12.118, 12.912, 4.153], [0.672, 2.77, 0.362], [6.911, 9.659, 9.45], [1.118, 7.061, 3.477], [13.998, 10.25, 7.282], [9.775, 4.276, 4.195], [0.491, 13.626, 2.429], [13.362, 2.263, 4.477], [7.861, 10.324, 4.333], [2.696, 7.631, 7.271], [5.826, 2.638, 6.241], [5.481, 13.608, 5.726], [13.937, 9.456, 1.275], [13.282, 5.184, 2.048], [3.848, 1.624, 2.932], [5.136, 0.247, 9.48], [13.788, 5.811, 6.567], [10.486, 0.308, 1.198], [9.789, 1.462, 8.804], [5.218, 5.733, 4.381], [6.562, 12.187, 11.822], [3.706, 14.27, 14.196], [10.852, 5.115, 10.072], [0.293, 4.89, 11.428], [8.429, 12.658, 8.055], [11.969, 9.049, 4.851], [12.129, 1.635, 12.505], [9.803, 10.899, 14.056], [10.029, 7.797, 2.202], [1.845, 14.571, 6.748], [1.126, 0.51, 10.908], [2.091, 10.965, 5.003], [1.38, 6.215, 13.717], [8.705, 6.997, 6.717], [4.531, 7.161, 14.472], [12.43, 12.832, 10.221], [7.846, 1.11, 12.854]]}}, "structure_relaxed_by_dft": {"cubic_cell_side_angstrom": 14.654, "positions_angstrom": {"Ga": [[2.86, 6.029, 5.194], [4.391, 11.316, 6.279], [4.259, 12.754, 10.7], [2.753, 1.245, 8.878], [14.594, 2.401, 12.485], [5.819, 2.112, 11.272], [11.289, 0.717, 3.688], [12.01, 0.817, 10.02], [13.823, 6.974, 0.329], [11.3, 3.528, 8.002], [1.828, 8.681, 12.726], [9.676, 9.331, 5.97], [4.494, 13.802, 3.293], [6.314, 8.867, 2.067], [11.391, 9.069, 0.405], [8.768, 2.13, 0.521], [5.876, 5.162, 13.344], [2.9, 8.961, 3.175], [10.756, 5.202, 2.03], [6.341, 13.952, 13.829], [2.892, 4.923, 10.705], [13.882, 0.72, 6.596], [10.579, 7.172, 8.759], [11.939, 4.213, 5.723], [3.351, 1.835, 5.521], [12.421, 7.923, 7.184], [1.847, 0.848, 1.275], [5.861, 10.046, 13.167]], "Sb": [[0.772, 11.431, 9.646], [8.815, 0.643, 4.654], [9.878, 9.306, 10.153], [12.412, 9.891, 11.904], [9.1, 12.872, 2.985], [6.448, 12.953, 1.604], [8.238, 8.707, 13.146], [6.953, 6.218, 11.152]], "Si": [[5.046, 8.177, 3.974], [9.865, 14.315, 6.843], [12.12, 13.655, 6.496], [12.094, 11.827, 7.91], [2.478, 13.455, 12.231], [2.569, 12.383, 2.878], [4.49, 6.813, 10.562], [2.939, 3.623, 8.631], [4.192, 8.524, 12.208], [7.838, 7.478, 0.827], [5.03, 4.355, 7.947], [6.592, 8.157, 7.559], [4.811, 6.755, 8.22], [10.071, 10.691, 7.937], [1.303, 10.288, 14.446], [5.832, 9.454, 5.754], [5.344, 10.689, 0.808], [3.028, 10.626, 1.391], [7.538, 5.126, 0.413]], "Te": [[7.056, 3.277, 2.091], [3.6, 10.864, 8.952], [9.883, 4.397, 14.259], [4.011, 3.327, 12.704], [1.781, 3.827, 6.324], [13.689, 2.337, 8.68], [6.992, 3.867, 9.583], [0.389, 12.279, 13.112], [11.917, 7.306, 13.105], [0.19, 8.788, 10.597], [12.108, 12.805, 4.144], [0.486, 2.768, 0.318], [6.938, 9.62, 9.552], [1.343, 6.92, 3.303], [14.019, 10.266, 7.314], [9.804, 4.318, 4.251], [0.465, 13.658, 2.386], [13.37, 2.249, 4.449], [7.83, 10.334, 4.35], [2.676, 7.663, 7.244], [5.791, 2.588, 6.288], [5.49, 13.6, 5.697], [13.977, 9.496, 1.352], [13.272, 5.26, 2.149], [3.784, 1.707, 2.916], [5.165, 0.265, 9.428], [13.841, 5.843, 6.727], [10.49, 0.21, 1.101], [9.727, 1.394, 8.742], [5.343, 5.747, 4.486], [6.584, 12.234, 11.838], [3.677, 14.303, 14.247], [10.88, 5.014, 10.114], [0.265, 4.97, 11.399], [8.4, 12.561, 8.002], [11.957, 8.963, 4.811], [12.117, 1.639, 12.456], [9.841, 10.901, 14.088], [9.987, 7.751, 2.245], [1.844, 14.534, 6.709], [1.118, 0.496, 10.863], [2.108, 10.934, 4.949], [1.381, 6.186, 13.738], [8.692, 6.924, 6.796], [4.529, 7.202, 14.472], [12.336, 12.816, 10.226], [7.871, 1.167, 12.763]]}}, "run_times": ["melt and quench on a learned NEP in LAMMPS, and an anneal on PET-MAD-S 1.6, 6 runs (98 to 102 atoms): 966 to 1,303 s each on 4 vCPUs (AMD EPYC, Intel Xeon).", "r²SCAN+rVV10 relaxation in VASP, 6 runs (98 to 102 atoms): 308 to 1,407 s each on 16 vCPUs (AMD EPYC, Intel Xeon).", "r²SCAN response to a field in VASP, 3 runs (98 to 102 atoms): 1,467 to 2,914 s each on 16 vCPUs (AMD EPYC, Intel Xeon).", "r²SCAN+rVV10 elastic constants in VASP, 6 runs (98 to 102 atoms): 600 to 1,476 s each on 16 vCPUs (AMD EPYC, Intel Xeon).", "HSE06 levels in VASP, 4 runs (98 to 102 atoms): 138 to 203 s each on 16 vCPUs (AMD EPYC, Intel Xeon).", "r²SCAN optical spectrum in VASP, 4 runs (98 to 102 atoms): 424 to 603 s each on 16 vCPUs (AMD EPYC).", "r²SCAN+rVV10 force constants in VASP, 2 runs (98 to 102 atoms): 377 to 485 s each on 16 vCPUs (AMD EPYC, Intel Xeon).", "r²SCAN response to a field in VASP, with no result: 56 s on 16 vCPUs (Intel Xeon)."]}